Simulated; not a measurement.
{"formula": "CuC10N3H9Cl2", "space_group": "C2", "property": "lattice thermal conductivity", "of": {"temperature_K": 600}, "method": {"name": "the phonons' Boltzmann equation with three-phonon, four-phonon and isotope scattering but none by spins, and wave-like tunnelling between branches, on forces from r²SCAN+rVV10", "program": "The DFT code, phono3py 4.13 and FourPhonon 1.3, with our own scripts for the force constants", "known_error": "In our tests near 300 K, some in PBEsol, crystals that were too anharmonic for this method or had imaginary modes came out at 0.3 to 4 times the measured value."}, "notes": ["The forces are those of the ferromagnetic state that was calculated, at 0 K. Heat that the spins carry is left out, and so is their scattering of phonons. That scattering would lower the lattice's part, above all where the spins are disordered. In our test at 300 K, MnF₂, MnO and MnTe, and NiO and Fe₂O₃ with a U, came out at 0.7 to 1.4 times their measured conductivities, but Cr₂O₃ at 3.4 times.", "An element's sites are numbered in the order in which the structure lists them.", "Wavevectors q are in the reciprocal axes of the conventional cell.", "The remaining notes are on the crystal's structure and ground state.", "r²SCAN binds monovalent Cu in halides too weakly against divalent Cu and the metal, by 0.3 to 0.5 eV for each Cu atom in our tests against measurement. So it makes the real CuCl, CuBr and CuI unstable, and halides with less Cu too stable.", "Without a U, the gap in r²SCAN+rVV10 of a compound with moments on an open d shell can be several times too narrow.", "r²SCAN+rVV10 can choose the wrong magnetic order, or give one to a crystal that really has none."], "caution": "Some of these results are doubtful; see the notes after them.", "values": {"conductivity_W_per_m_K": null}, "structure": {"cell": {"a": 14.042, "b": 7.662, "c": 4.98, "beta": 94.01}, "sites": [["Cu", "2a", 0, 0.0024, 0], ["C", "4c", 0.0589, 0.6546, 0.2012], ["C", "4c", 0.1048, 0.541, 0.39], ["C", "4c", 0.1292, 0.893, 0.423], ["C", "4c", 0.1633, 0.6093, 0.5971], ["C", "4c", 0.1759, 0.7895, 0.6155], ["N", "2a", 0, 0.5821, 0], ["N", "4c", 0.0715, 0.8283, 0.2184], ["H", "2a", 0, 0.449, 0], ["H", "4c", 0.0926, 0.4019, 0.3704], ["H", "4c", 0.1358, 0.0336, 0.4285], ["H", "4c", 0.1978, 0.523, 0.7462], ["H", "4c", 0.2205, 0.8487, 0.7763], ["Cl", "4c", 0.1169, 0.1944, 0.9356]], "relaxed_in": "r²SCAN+rVV10", "starting_structure": "a measured one from the Crystallography Open Database"}, "ground_state": {"method": "r²SCAN+rVV10", "program": "dft", "energy_above_hull_meV_per_atom": 228, "magnetic_order": "ferromagnetic", "kind_of_order_is_decided_in_this_method": false}, "notes_on_the_results": {"notes": ["The conductivity isn't settled, since the calculation gives its phonons a mean width of 26.2% of their frequencies, counting none as over 100%, which is too wide for the method, whose limit is 8%. That width may be the method's error, since the crystal has stiff bonds, with phonons up to 3432 cm⁻¹, and where such bonds swing, as in a molecular ion, this method can overstate four-phonon scattering. Without four-phonon scattering, whose calculated rates are unsure once they are so high, the mean width would be 4.2%. The fitted force constants give no imaginary phonon.", "Much of the heat would pass by tunnelling between modes, which this method overestimates in a crystal of weakly bound layers, chains or molecules. The solution itself came to 2.09 W/(m K), as a mean over directions. That and the figures below may be far off, and count as no values. In our tests, crystals that were too anharmonic mostly came out at 0.4 to 0.9 times their measured conductivities, but CuI at 4 times. The force constants were fitted to the forces in 142 randomly displaced supercells, with Born charges found by perturbation theory with PBEsol+U, on the crystal as relaxed in that, with a U of 7 eV on Cu.", "By direction, the solution came to 1.01 W/(m K) along a, 3.41 along b and 1.69 along c, and its principal values are 0.19, 2.68 and 3.41. The lowest lies 35° from a. The lowest isn't settled, since much of it is tunnelling between modes, which this method overestimates across weakly bound layers or chains. The middle principal value, 2.68, may be too high, since 95% of it is tunnelling between modes, which this method overestimates across weakly bound chains or molecules.", "The heat capacity is 2.50 MJ/(m³ K). In displacements as large as classical thermal motion's, the cubic forces are 17% of the harmonic ones. The strongest bonds set that figure, which says little of a loosely held atom. Over all the modes, most of which carry little heat, the phonons' widths are on average 26.2% of their frequencies, and would be 4.2% without four-phonon scattering. Four-phonon collisions make 44% of the scattering of those that carry the heat.", "Half of the heat is carried by phonons below 38 cm⁻¹, and nine tenths below 118, in a spectrum that reaches 3432 and whose widest gap runs from 1657 to 3177. Half is carried by free paths of over 1.8 nm, in modes that hold 0.46% of the heat capacity. Half is carried by phonons that are faster than 1.8 km/s, and half by those that live longer than 0.78 ps. These medians follow whichever modes still carry the heat, so more scattering can raise them.", "By frequency, in steps of 20 cm⁻¹ from zero, the shares of the heat are 18, 35, 27, 4, 5, 2, 2, 1, 1 and 1%, with 5% above 200. By branch, counted from the lowest at each wavevector, the first 6 carry 19, 32, 11, 20, 4 and 2%, and the other 69 together 12%.", "These are the 8 modes with the largest shares of the heat on this mesh of 270 wavevectors, each with its number of equivalent wavevectors, its frequency, speed and lifetime, and their joint share: branch 2 at q = (1/3, 0, 0), ×2, 14 cm⁻¹, 1.7 km/s, 8.0 ps, 5.1%; branch 2 at q = (0, 1/5, 0), ×2, 21 cm⁻¹, 2.4 km/s, 3.6 ps, 5.0%; branch 3 at q = (1/3, 0, 0), ×2, 27 cm⁻¹, 3.4 km/s, 1.9 ps, 4.8%; branch 1 at q = (0, 0, 1/9), ×2, 13 cm⁻¹, 2.0 km/s, 5.8 ps, 4.6%; branch 4 at q = (0, 1/5, 0), ×2, 41 cm⁻¹, 4.3 km/s, 0.85 ps, 4.0%; branch 4 at q = (0, 1/5, 1/9), ×4, 46 cm⁻¹, 3.5 km/s, 0.63 ps, 3.1%; branch 2 at q = (0, 1/5, 1/9), ×4, 27 cm⁻¹, 2.2 km/s, 1.6 ps, 3.0%; branch 2 at q = (1/3, 1/5, −1/9), ×4, 27 cm⁻¹, 1.9 km/s, 2.3 ps, 2.9%. The modes nearest Γ also stand for the longer waves that the mesh misses, so their shares, and those of the lowest frequencies, depend on the mesh. The four-phonon rates are sampled at random, so the lifetime and share of a mode that is scattered mostly that way can be far off.", "It would be 9% higher without four-phonon scattering, the same with one isotope of each element, and the same by relaxation times, which treat every collision as resisting the flow. Tunnelling between modes gives 95% of it, or 2.0 W/(m K), which is left out of the shares of the heat above. In grains of 100 nm, whose walls scatter every phonon, it is 2.09 W/(m K), or 100% as much. That includes 2.0 W/(m K) of tunnelling, which was calculated again with the walls' scattering added to the modes' widths. Of the heat in those grains, tunnelling aside, half is carried below 39 cm⁻¹ and nine tenths below 122, and the lowest three branches carry 61%. Tunnelling isn't calculated again for the mean values without four-phonon scattering and with one isotope of each element, but is held at 2.0 W/(m K).", "By the fitted force constants, the lowest optical mode at Γ is 28 cm⁻¹, with 48% of its kinetic energy on C (14% on C4 and 13% on C2) and 34% on Cl; and the lowest mode of the waves that double the cell, at the zone-boundary point q = (1, 0, 0), is 9 cm⁻¹, with 33% of its kinetic energy on C, 28% on Cl and 24% on Cu. Under 40 cm⁻¹ the fit can be off by tens of cm⁻¹, and can hide a weak instability. A mode can be low because its atoms are heavy, so these shares needn't show which atom is held most loosely.", "At 600 K its phonons are strongly damped. Heat then also shifts their frequencies, which is left out, and can change the value by a third or more. The widths and the four-phonon share may be too high, and the conductivity too low, since the crystal has stiff bonds, with phonons up to 3432 cm⁻¹, and where such bonds swing, as in a molecular ion, this method can overstate four-phonon scattering. Hydrogen's zero-point motion is large, and its effect on the force constants is left out. In our test, r²SCAN gave LiH 1.5 times its measured conductivity, and NaH 3 times a pressed pellet's.", "In its harmonic spectrum, by frozen waves, a mode at Γ or on the zone's boundary is too soft, beside the calculation's noise, to be sure of its frequency or that it's real.", "The remaining notes are on the crystal's structure and ground state.", "Its volume ends 6% smaller than in the measured structure from which it began. The calculation leaves out thermal and zero-point expansion.", "The magnetic order is undecided, since the lowest states are too close to rank with confidence.", "The gap depends on the order: in r²SCAN+rVV10 and on the same k-points, another state, with opposed spins and no net moment, has a gap that is 0.06 eV wider."]}, "run_times": {"this_property": ["Drawing of randomly displaced supercells: 6 s on 4 vCPUs (AMD EPYC).", "r²SCAN+rVV10 single point, 146 runs (spin-polarised): from 13 s (100 atoms, 4 k-points) to 90 s (125 atoms, 8 k-points) on 16 vCPUs, summing to 83 min.", "PBEsol+U single point, 2 runs (25 atoms, 36 k-points, spin-polarised): 23 to 27 s each on 4 vCPUs (Intel Xeon).", "PBEsol+U single point (25 atoms, 192 k-points, spin-polarised): 37 s on 16 vCPUs (Intel Xeon).", "PBEsol+U search for the lowest filling of the orbitals (25 atoms, 9 k-points, spin-polarised, light settings): 11 s on 4 vCPUs (Intel Xeon).", "PBEsol+U relaxation, 3 runs (25 atoms, spin-polarised): from 29 s (64 k-points, 2 steps) to 95 s (64 k-points, 13 steps) on 16 vCPUs (Intel Xeon), summing to 2.6 min.", "PBEsol+U single point with band energies, 2 runs (25 atoms, 147 k-points, spin-polarised): 30 s (bands at 21 k-points) and 46 s (bands at 132 k-points) on 16 vCPUs (Intel Xeon).", "PBEsol+U DFPT permittivity and Born charges with their ground state (25 atoms, 72 k-points, further k-points of its own for the field's response, spin-polarised): 94 s on 16 vCPUs (Intel Xeon).", "phono3py and FourPhonon, phonon Boltzmann transport with three-phonon scattering and randomly sampled four-phonon processes, after a fit of force constants to given forces (25 atoms, 270 three-phonon q-points): 21 min on 16 vCPUs (AMD EPYC).", "Together these used 29 vCPU-hours."]}}